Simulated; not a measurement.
{"formula": "RbNaVTe3", "space_group": "Cmcm", "property": "magnetic ground state among collinear orders", "method": {"name": "r²SCAN+rVV10", "program": "dft", "known_error": "On insulators without a U in our tests, it told rightly whether a magnet has a net moment or is an antiferromagnet in 124 of 135, missed measured ordered moments by 0.4 μB on average, and gave an order to 9 of 22 that really have none. Its competing phases and elements may have used any of our builds. Put on one zero, their energies agreed within 0.13 meV per atom in nine of ten, but about one magnetic run in fifty ended in another state."}, "notes": ["The moments are spins alone, and a site's is that within a sphere whose radius is about 0.4 of its atom's shortest bond.", "A label such as Te1 counts that element's sites, in the structure's order.", "The values with spin–orbit coupling rest on a further run, with no atom moved and the spins started along c. All the others leave it out.", "Without a U, the gap in r²SCAN+rVV10 of a compound with moments on an open d shell can be several times too narrow."], "caution": "Some of these results are doubtful; see the notes after them.", "values": {"magnetic_order": "antiferromagnetic", "kind_of_order_is_decided_in_this_method": true, "net_moment_μB_per_formula_unit": 0.0, "site_moments_μB": {"V": [1.37, -1.37], "Te1": [0.09, -0.09], "Te2": [0.09, -0.09]}, "with_spin_orbit": {"sizes_of_spin_moments_μB": {"V": 1.39}}, "without_it_on_the_same_k_points": {"sizes_of_spin_moments_μB": {"V": 1.37}}, "list_of_orders": [{"order": "the ground state's order (spins opposed in none of the V–V pairs at 4.13 Å and half at 7.78 Å)", "energy_meV_per_magnetic_atom": -1.7}, {"order": "spins opposed in none of the V–V pairs at 4.13 Å and all at 7.78 Å", "energy_meV_per_magnetic_atom": -0.5}, {"order": "parallel spins", "energy_meV_per_magnetic_atom": 0}, {"order": "spins opposed in 1/4 of the V–V pairs at 4.13 Å and 3/4 at 7.78 Å", "energy_meV_per_magnetic_atom": 13.4}, {"order": "spins opposed in all of the V–V pairs at 4.13 Å and half at 7.78 Å", "energy_meV_per_magnetic_atom": 68}]}, "structure": {"cell": {"a": 8.028, "b": 14.501, "c": 7.496}, "sites": [["Rb", "4c", 0, 0.2178, 0.25], ["Na", "4c", 0, 0.5618, 0.25], ["V", "4c", 0, 0.9402, 0.25], ["Te", "4c", 0, 0.7686, 0.25], ["Te", "8e", 0.216, 0, 0]], "relaxed_in": "r²SCAN+rVV10", "starting_structure": "a calculated one from the Alexandria database"}, "ground_state": {"method": "r²SCAN+rVV10", "program": "dft", "energy_above_hull_meV_per_atom": 101}, "notes_on_the_results": {"notes": ["By their coarse meshes of k-points, the list's energies can be several meV off.", "Spins are parallel out to 7.50 Å, and opposed in half of the V–V pairs at 7.78 Å and in all at 8.03 Å.", "This is the lowest state found from nine collinear starts. The list's distances and energies, per V, are from rougher runs with fewer k-points, on the structure relaxed from parallel spins. With the full k-points, and relaxed only where that promised a gain, this state lies 1.6 meV per V below parallel spins. Relaxing this order promised next to no gain, so its structure is the one to which the parallel start relaxed. The list leaves out further states, from +29 up.", "The ground state's band edges weren't searched for again with spin–orbit coupling, so its gap with that may be too wide."]}}